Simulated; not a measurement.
{"formula": "Fr2LiAmI6", "space_group": "Fm-3m", "property": "magnetic ground state among collinear orders", "method": {"name": "r²SCAN+rVV10", "program": "dft", "known_error": "On compounds of Ce, Yb and the actinides in our tests, it told rightly whether a magnet has a net moment or is an antiferromagnet in 29 of 41, and gave moments to 30 of 43 that have no magnetic order."}, "notes": ["The moments are spins alone, and a site's is that within a sphere whose radius is about 0.4 of its atom's shortest bond.", "The values with spin–orbit coupling rest on a further run, with no atom moved and the spins started along c. All the others leave it out.", "Nearly all the compounds of Am and Fr from which the hull is built are copies of like elements' compounds, so a missing competing phase is likelier than usual.", "A partly filled 5f shell has several states in r²SCAN, and a calculation can end in one that is up to 0.1 eV per atom above the lowest, with another gap and another ranking of the magnetic orders. In our tests against measurement, r²SCAN bound trivalent americium too weakly, by about 0.8 eV for each Am atom, and tetravalent by 0.4. So it can make americium divalent where it really isn't.", "The moments on americium are the spins alone, without the orbital moment. In trivalent americium, the usual kind, the orbital moment cancels the spin, so americium may really have no moment.", "r²SCAN puts the filled 5f levels of americium too high and the empty ones too low, so the real gap may be much wider than r²SCAN's, as it was by 1.5 to 2 eV in our tests of three dioxides.", "The ground state's two gaps alone don't show whether spin–orbit coupling has inverted the bands."], "caution": "Some of these results are doubtful; see the notes after them.", "structure": {"cell": {"a": 11.996}, "sites": [["Fr", "8c", 0.25, 0.25, 0.25], ["Li", "4a", 0, 0, 0], ["Am", "4b", 0.5, 0.5, 0.5], ["I", "24e", 0.2448, 0, 0]], "relaxed_in": "r²SCAN+rVV10", "starting_structure": "a guess, made by putting other elements into another crystal's structure, with its cell estimated from like compounds, by learned potentials and a fit to DFT's volumes"}, "values": {"magnetic_order": "ferromagnetic", "kind_of_order_is_decided_in_this_method": false, "net_moment_μB_per_formula_unit": 6.0, "magnetisation_T": 0.16, "site_moments_μB": {"Am": 6.02, "I": -0.03}, "with_spin_orbit": {"sizes_of_spin_moments_μB": {"Am": 5.82}, "net_spin_moment_μB_per_formula_unit": 5.87}, "without_it_on_the_same_k_points": {"sizes_of_spin_moments_μB": {"Am": 6.02}, "net_spin_moment_μB_per_formula_unit": 6.0}, "list_of_orders_from_another_structure_or_filling": [{"order": "parallel spins", "energy_meV_per_magnetic_atom": 0}, {"order": "spins opposed in 1/3 of the Am–Am pairs at 8.43 Å", "energy_meV_per_magnetic_atom": 0.1}, {"order": "spins opposed in all of the Am–Am pairs at 8.43 Å", "energy_meV_per_magnetic_atom": 97}]}, "ground_state": {"method": "r²SCAN+rVV10", "program": "dft", "energy_above_hull_meV_per_atom": 0}, "notes_on_the_results": {"notes": ["By their coarse meshes of k-points, the list's energies can be several meV off.", "The runs in the list of orders had another structure, spin state or filling of the orbitals than the ground state, so their energies don't measure the coupling of its spins.", "The magnetic order is undecided, since the lowest states are too close to rank with confidence. One of them has opposed spins and no net moment, and the values are for another.", "This is the lowest state found from ten collinear starts. The list's distances and energies, per Am, are from rougher runs with fewer k-points, on one structure close to the final one. With the two compared states relaxed and with the full k-points, the best other state lies 0.2 meV per Am higher.", "Parallel spins gain 95 meV per Am on leaving the crystal's symmetry, under which the electrons share a degenerate level's orbitals equally. That comes from filling some of those orbitals rather than others, together with the distortion, and mostly from the filling if the atoms hardly move.", "Spin–orbit coupling, which the search of orders leaves out, splits an f shell's levels by itself, so the real crystal may gain nothing by distorting.", "A distortion to a lower symmetry strains the crystal by up to 1.3% and shifts atoms by up to 0.01 Å, which is averaged out in the structure that is given."]}}